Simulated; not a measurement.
{"formula": "Er5Ge3C", "space_group": "P6_3/mcm", "property": "plasma frequency and Fermi velocity", "method": {"name": "r²SCAN", "program": "Our DFT code and BoltzTraP2 26.3.1", "known_error": "In our tests on 28 metals, its plasma frequencies missed the measured ones by 13% in the median and were mostly too high, most of all in the magnets Fe and FeSn, at 1.7 and 2.6 times the measured."}, "notes": ["BoltzTraP2 interpolated the bands from 2100 irreducible k-points. The sums over the Fermi surface are at 300 K, without spin–orbit coupling. The plasma frequency is Drude's, unscreened. All electrons are taken to have one mean free path λ, which isn't calculated. Correlations that make electrons heavier are left out.", "The remaining notes are on the crystal's structure and ground state.", "Er is calculated as trivalent, with its 4f electrons held in the core, so their moment and levels are left out. Its PAW file is pslibrary's, regenerated with an added f projector that was set by agreement with VASP."], "structure": {"cell": {"a": 8.357, "c": 6.41}, "sites": [["Er", "4d", "1/3", "2/3", 0], ["Er", "6g", 0.2199, 0, 0.25], ["Ge", "6g", 0.5895, 0, 0.25], ["C", "2b", 0, 0, 0]], "relaxed_in": "r²SCAN", "starting_structure": "a calculated one from the Materials Project"}, "values": {"plasma_frequency_eV": 2.01, "rms_fermi_velocity_1e5_m_per_s": 2.2, "resistivity_times_mean_free_path_1e-16_ohm_m2": 29.5, "lowest_plasma_frequency_eV": 1.22, "highest_plasma_frequency_eV": 3.01, "resistivity_times_mean_free_path_along_best_axis_1e-16_ohm_m2": 14.2, "resistivity_times_mean_free_path_along_worst_axis_1e-16_ohm_m2": 63.6}, "ground_state": {"method": "r²SCAN", "program": "our DFT code", "energy_above_hull_meV_per_atom": 15, "magnetic_order_without_4f_moments": "none"}, "notes_on_the_results": {"notes": ["The plasma frequency is 1.22 eV in the ab plane and 3.01 along c, with a root mean square of 2.01. On their own k-mesh, these sums have 0.68 states per eV and atom at the Fermi level.", "The resistivity times λ is 63.6 × 10⁻¹⁶ Ω m² in the ab plane and 14.2 along c, with a harmonic mean of 29.5."]}, "run_times": {"this_property": ["Our DFT code, r²SCAN single point with band energies, 12 runs (18 atoms, 150 k-points): from 13 s (bands at 35 k-points) to 2.2 min (bands at 1,050 k-points) on 16 vCPUs (AMD EPYC), summing to 9.5 min.", "BoltzTraP2, band interpolation and Boltzmann transport, 6 runs (18 atoms): from 2 s (9 bands, 35 irreducible k-points) to 48 s (9 bands, 2,100 irreducible k-points) on 4 vCPUs (Intel Xeon), summing to 68 s.", "Together these used 2.6 vCPU-hours."]}}